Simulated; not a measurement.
{"reaction": "AlH2(SiH3) → AlH(SiH3) + H", "what": "Loss of H from dihydrido(silyl)aluminium as a radical, in the gas", "ligands": {"SiH3": "silyl"}, "about": "Each species is calculated as one uncharged molecule in vacuum, in its lowest form found, whatever its form in a real solid, liquid or vapour. Molecules are chosen to fill series, and some have never been made.", "series": ["Loss of H from MH2(SiH3) as a radical, in the gas", "Loss of X from Al(SiH3)X2 as a radical, in the gas", "Loss of H from AlH2Z as a radical, in the gas"], "method": {"program": "The DFT code, in Gaussian basis sets, with all electrons and scalar relativity (X2C).", "structures": "Shapes, conformers and spins were searched with the learned potential OrbMol-v2. The lowest few of each spin were then relaxed in PBE0-D3(BJ), which also gave the harmonic vibrations. That used x2c-TZVPPall on C and H, and the energies' basis on other atoms.", "energies": "Single points on those structures, each with a search for lower electronic states, in x2c-TZVPPall (quadruple zeta from K on) with added diffuse functions, and with no counterpoise correction. Open shells are unrestricted, and so is a singlet where that lowers it. Each species has the spin that is lowest in ωB97M-V, which is the main method. ωB97M(2) is a double hybrid.", "CCSD(T)": "On restricted Hartree–Fock orbitals, in x2c-TZVPPall, plus MP2's change on going to x2c-QZVPPall with added diffuse functions. Hf to Hg instead have cc-pwCVTZ-PP and cc-pwCVQZ-PP, with core potentials. The valence is correlated, with any shells just under it, and the rest is frozen. It isn't extrapolated to a complete basis.", "thermal_terms": "An ideal gas at 1 bar, of rigid rotors with PBE0-D3(BJ)'s unscaled harmonic vibrations. The entropy of modes under about 100 cm⁻¹ is damped by Grimme's formula. Only one conformer counts, so entropies and free energies of floppy molecules are rough. All the methods share these terms, and the spin–orbit shift.", "charges_and_bond_orders": "Intrinsic charges and spin populations come from the DFT code's own form of intrinsic atomic orbitals, and bond orders are Wiberg–Mayer indices in similar orbitals.", "spin_orbit_coupling": "Only degenerate radicals' first-order lowering is counted, from their PBE0 orbitals, or for a free atom from the DFT code's built-in PBE atom."}, "check_against_measurements": "This reaction counts as unchecked, as the check had too few cases like it. On 36 measured main-group bond enthalpies (nearly all to H, halogens or alkyls, and none of them to Ga or In), ωB97M-V is off by a mean of 10 kJ/mol (3.1%), and passes the marks that were set beforehand.", "check_of_the_search": "Of 139 random reactions that were searched again, with 2.5 times the effort and other random starts, 0 of 263 species and 2 of 32 saddles came out over 4 kJ/mol lower. The largest fall in a barrier was 41 kJ/mol (13%). The reaction enthalpies moved by a mean of 0.1 kJ/mol (0.04%). That leaves out 1 whose repeat hadn't ended.", "products_less_reactants": {"enthalpy_at_298_K_kJ_per_mol": {"ωB97M-V": 349.4, "PBE0-D3(BJ)": 324.6, "r²SCAN-D4": 328.7, "ωB97M(2)": 347.4, "CCSD(T)": 345.9}, "agreement": "The 5 values agree on its sign. They span 25 kJ/mol, or 7% of ωB97M-V's.", "its_parts_kJ_per_mol": {"ωB97M-V electronic energy": 364.0, "spin–orbit shift": 0.0, "PBE0-D3(BJ) zero-point energy": -19.9, "heating to 298 K": 5.3}, "PBE0-D3(BJ)_entropy_at_298_K_J_per_mol_K": 113, "ωB97M-V_Gibbs_energy_at_1_bar_kJ_per_mol": {"298 K": 316, "500 K": 292, "700 K": 268}, "D3(BJ)_dispersion's_part_of_PBE0's_value_kJ_per_mol": 0.2}, "the_broken_bond_in_PBE0-D3(BJ)": {"ligand": "H", "distances_Å": {"Al–H": 1.588}, "bond_order": 0.93, "relaxed_force_constant_N_per_m": 207, "ligand's_intrinsic_charge_e": -0.22, "ligand's_Bader_charge_e": -0.74, "electronic_energy_to_part_the_unrelaxed_fragments_kJ_per_mol": 339, "their_relaxation_afterwards_kJ_per_mol": {"the rest": -1, "the ligand": 0}}, "ceilings_on_the_rate": {"method": "A rough ceiling, as no path was searched: the equilibrium constant, times the rate at which the two products would rejoin if every collision of hard spheres 5 Å across did so, and at most kT/h. A barrier to rejoining, a change of spin or the need to line up makes the real rate lower, perhaps by powers of ten. It's the forward rate alone, in the high-pressure limit, so a small molecule at a reactor's pressure can be far slower, and a surface far faster. The rates aren't checked against measurements, and an error of 10 kJ/mol changes one 8-fold at 300 °C. The methods share their entropies, whose error can be tenfold too, and isn't in the spread.", "200 °C": {"log10_of_the_rate_per_s": {"ωB97M-V": -22.0, "PBE0-D3(BJ)": -19.3, "r²SCAN-D4": -19.7, "ωB97M(2)": -21.8, "CCSD(T)": -21.6}, "spread_across_methods_in_powers_of_ten": 2.7, "in_ωB97M-V": {"set_by": "the products' parting", "ΔH_kJ_per_mol": 351, "log10_of_the_prefactor_of_exp(−ΔH/RT)_per_s": 16.8}}, "300 °C": {"log10_of_the_rate_per_s": {"ωB97M-V": -15.3, "PBE0-D3(BJ)": -13.0, "r²SCAN-D4": -13.4, "ωB97M(2)": -15.1, "CCSD(T)": -15.0}, "spread_across_methods_in_powers_of_ten": 2.3, "in_ωB97M-V": {"set_by": "the products' parting", "ΔH_kJ_per_mol": 352, "log10_of_the_prefactor_of_exp(−ΔH/RT)_per_s": 16.8}}, "400 °C": {"log10_of_the_rate_per_s": {"ωB97M-V": -10.5, "PBE0-D3(BJ)": -8.6, "r²SCAN-D4": -8.9, "ωB97M(2)": -10.4, "CCSD(T)": -10.3}, "spread_across_methods_in_powers_of_ten": 1.9, "in_ωB97M-V": {"set_by": "the products' parting", "ΔH_kJ_per_mol": 353, "log10_of_the_prefactor_of_exp(−ΔH/RT)_per_s": 16.8}}}, "species": [{"species": "AlH2(SiH3)", "name": "dihydrido(silyl)aluminium", "formula": "H5AlSi", "spin": "singlet", "starts_relaxed": {"by the learned potential": 24, "by DFT, until clearly higher": 3}, "in_PBE0-D3(BJ)": {"bonds_to_the_centre": [{"ligand": "H", "count": 2, "distances_Å": {"Al–H": 1.588}, "bond_order": 0.93, "relaxed_force_constant_N_per_m": 207, "ligand's_intrinsic_charge_e": -0.22}, {"ligand": "SiH3", "count": 1, "distances_Å": {"Al–Si": 2.456}, "bond_order": 0.97, "relaxed_force_constant_N_per_m": 131, "ligand's_intrinsic_charge_e": -0.15}], "angles_degrees": {"H–Al–H": [119], "H–Al–Si": [119, 122]}, "centre's_charge_e": {"intrinsic": 0.59, "Bader": 2.12}, "dipole_moment_D": 0.22, "highest_filled_level_eV": -7.61, "orbital_gap_eV": 5.49, "zero_point_energy_kJ_per_mol": 96.1, "entropy_at_298_K_J_per_mol_K": 297, "strongest_harmonic_infrared_bands_[cm⁻¹,km/mol]": [[583, 107], [763, 494], [1902, 167], [1913, 232], [2188, 143]], "atoms_Å": "Al 0.000 0.000 0.000; H -0.950 -1.254 0.216; H -0.626 1.349 -0.554; Si 2.390 -0.192 0.528; H 2.584 -0.546 1.964; H 3.017 -1.284 -0.272; H 3.161 1.054 0.266"}}, {"species": "AlH(SiH3)", "name": "hydrido(silyl)aluminium", "formula": "H4AlSi", "spin": "doublet", "⟨S²⟩_in_ωB97M-V": 0.752, "starts_relaxed": {"by the learned potential": 24, "by DFT, until clearly higher": 3}, "in_PBE0-D3(BJ)": {"bonds_to_the_centre": [{"ligand": "H", "count": 1, "distances_Å": {"Al–H": 1.604}, "bond_order": 0.93, "relaxed_force_constant_N_per_m": 190, "ligand's_intrinsic_charge_e": -0.21}, {"ligand": "SiH3", "count": 1, "distances_Å": {"Al–Si": 2.475}, "bond_order": 0.99, "relaxed_force_constant_N_per_m": 115, "ligand's_intrinsic_charge_e": -0.13}], "angles_degrees": {"H–Al–Si": [118]}, "centre's_charge_e": {"intrinsic": 0.33, "Bader": 1.32}, "centre's_intrinsic_spin_population": 0.85, "dipole_moment_D": 0.57, "highest_filled_level_eV": -5.5, "orbital_gap_eV": 3.12, "zero_point_energy_kJ_per_mol": 76.3, "entropy_at_298_K_J_per_mol_K": 296, "strongest_harmonic_infrared_bands_[cm⁻¹,km/mol]": [[842, 271], [1826, 248], [2174, 74], [2186, 83], [2206, 88]], "atoms_Å": "Al 0.000 0.000 0.000; H -0.064 -1.571 -0.319; Si -1.438 0.874 1.814; H -2.871 0.529 1.581; H -1.036 0.277 3.121; H -1.348 2.353 1.952"}}, {"species": "H", "name": "hydrogen atom", "formula": "H", "smiles": "[H]", "spin": "doublet", "⟨S²⟩_in_ωB97M-V": 0.75}], "run_times": ["search over shapes, conformers and spins, with the learned potential OrbMol-v2, 2 runs (6 to 7 atoms): 24 to 28 s each on 4 vCPUs (AMD EPYC).", "PBE0-D3(BJ) relaxations and vibrations, in the DFT code, 3 runs (1 to 7 atoms): 4 to 139 s each on 4 vCPUs (AMD EPYC, Intel Xeon).", "single points in four functionals, with PBE0's charges and bond orders, in the DFT code, 3 runs (1 to 7 atoms): 7 to 34 s each on 4 vCPUs (AMD EPYC, Intel Xeon).", "CCSD(T) in a triple-zeta basis, and MP2 in a quadruple-zeta one, in the DFT code (7 atoms): 12 s on 8 vCPUs (AMD EPYC).", "CCSD(T) in a triple-zeta basis, and MP2 in a quadruple-zeta one, in the DFT code, 2 runs (1 to 6 atoms): 2 to 21 s each on 4 vCPUs (AMD EPYC).", "PBE0-D3(BJ) single points of the two unrelaxed fragments, in the DFT code (6 atoms): 7 s on 4 vCPUs (AMD EPYC)."]}